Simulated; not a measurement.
{"formula": "CsRb2SrBr5", "space_group": "Immm", "property": "refractive index and optical absorption", "method": {"name": "r²SCAN+rVV10 by independent particles, moved to HSE06's gap, without excitons, local fields, phonons or spin–orbit coupling", "program": "dft", "known_error": "In our tests on 54 crystals with direct gaps over 1.2 eV, it missed the refractive index measured below the gap by 3% on average, while Abbe numbers were about a quarter too high, and absorption near the edge was often only half the measured."}, "notes": ["The onsets rest on HSE06's gap, which is too narrow in such halides, and leave out excitons, which lower a real edge and so take back part of that error. In our tests on five, that gap lay from 1.5 eV under the measured edge of absorption to 0.3 above it.", "The remaining notes are on the crystal's structure and ground state.", "The gap of a halide in r²SCAN+rVV10 is typically 25 to 35% too narrow, by our tests."], "caution": "Some of these results are doubtful; see the notes after them.", "values": {"refractive_index_at_long_wavelengths": 1.62, "electronic_permittivity": 2.63, "refractive_index_at_589_nm": 1.65, "refractive_index_at_589_nm_by_polarisation": {"along a": 1.65, "along b": 1.64, "along c": 1.65}, "birefringence_at_long_wavelengths": 0.013, "birefringence_at_589_nm": 0.014, "abbe_number": 36, "onset_of_direct_absorption_at_1_per_μm_eV": 5.25, "onset_above_band_gap_eV": 0.25, "onset_of_direct_absorption_at_10_per_μm_eV": 6.37, "direct_absorption_at_589_nm_per_μm": 0, "efficiency_of_an_ideal_solar_cell_0.5_μm_thick_by_direct_absorption_percent": 0.0}, "structure": {"cell": {"a": 5.723, "b": 8.068, "c": 16.555}, "sites": [["Cs", "2a", 0, 0, 0], ["Rb", "4j", 0.5, 0, 0.295], ["Sr", "2c", 0.5, 0.5, 0], ["Br", "2d", 0.5, 0, 0.5], ["Br", "8l", 0, 0.2531, 0.3673]], "relaxed_in": "r²SCAN+rVV10", "starting_structure": "a calculated one from the Alexandria database"}, "ground_state": {"method": "r²SCAN+rVV10", "program": "dft", "energy_above_hull_meV_per_atom": 60, "magnetic_order": "none"}, "notes_on_the_results": {"notes": ["Every transition is moved up by 0.64 eV, which makes the least direct gap 5.01 eV, as in HSE06. That is also its band gap, to within 0.02 eV.", "The transition across r²SCAN+rVV10's least direct gap, at Γ, is allowed: its Kane energy 2|p|²/m is 1.14 eV, as a mean over polarisations (0.00 along a, 3.4 along b and 0.00 along c). That is summed over the 2 transitions within about 0.03 eV of the lowest.", "Some polarisation reaches 1 per μm at 5.04 eV, and at 5.57 eV all of them do, a spread of 0.53 eV. By axis, it is first reached at 5.57 eV along a, 5.04 eV along b and 5.46 eV along c.", "Up to 12 eV, the mean ε₂, smoothed by 0.1 eV, has peaks of 3.2 at 7.4 eV and 3.9 at 9.9 eV.", "Spin–orbit coupling, which is left out, narrows the band gap by 0.06 eV, and may move the onsets by as much."]}, "run_times": {"this_property": ["HSE06 single point with band energies (9 atoms, 16 k-points, bands at 3 k-points): 14 s on 16 vCPUs (Intel Xeon).", "r²SCAN+rVV10 single point with independent-particle optics (9 atoms, 48 k-points, 105 bands, k·p interpolation between the k-points): 31 s on 4 vCPUs (AMD EPYC).", "r²SCAN+rVV10 single point with independent-particle optics (9 atoms, 48 k-points, 1 k-point for the optics, 34 empty bands): 20 s on 4 vCPUs (AMD EPYC).", "Together these used 7.1 vCPU-minutes."]}}